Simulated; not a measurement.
{"formula": "Sc4Ti3O12", "space_group": "P1", "property": "Seebeck coefficient against doping and temperature", "of": {"carriers": "holes"}, "method": {"name": "Boltzmann equation at a constant relaxation time, on HSE06's bands with spin–orbit coupling, as our own script fitted them to its levels and r²SCAN's", "program": "The DFT code and BoltzTraP2 26.3.1", "known_error": "In our only tests with gaps over 1 eV in r²SCAN, on three oxides and TiCoSb, whose gaps reach 2.2 eV, it fell short of all 14 measured coefficients, typically by a third."}, "notes": ["BoltzTraP2 interpolated the bands from 267 k-points that symmetry leaves distinct, and misses further points near the edges by about 1 meV.", "Each mass is that of one parabolic band with as many holes and the same conductivity or Seebeck coefficient.", "The values without an axis are for grains of all orientations side by side. In so low a symmetry the axes are the conductivity's principal ones, which are found anew at each doping and temperature.", "While one sign of carrier conducts, the coefficient depends on how the relaxation time changes with energy, and not on its length. The second set of values has scattering in proportion to the density of states, which in doped crystals missed measurements by more, nearly always falling short, and sometimes had the wrong sign.", "Doping only moves the Fermi level in the static crystal's bands, which is crude at 10²¹ per cm³. Phonon drag and polarons are left out, and whether the crystal can be so doped or so heated isn't calculated.", "The remaining notes are on the crystal's structure and ground state.", "In a wide-gap oxide of Ti, V, Nb, Ta, Mo or W, the gap in r²SCAN is typically 0 to 15% below the measured edge of absorption, by our tests."], "caution": "Some of these results are doubtful; see the notes after them.", "values": {"net_doping_per_cm3": [1e+18, 1e+19, 1e+20, 1e+21], "seebeck_coefficient_microvolt_per_K": {"300 K": [700, 503, 315, 151], "600 K": [791, 592, 394, 200], "900 K": [825, 626, 428, 230]}, "seebeck_coefficient_with_scattering_by_density_of_states_microvolt_per_K": {"300 K": [554, 357, 170, 49], "600 K": [696, 498, 302, 127], "900 K": [762, 563, 366, 176]}, "seebeck_coefficient_by_axis_microvolt_per_K": {"best conducting": {"300 K": [692, 495, 307, 145], "600 K": [781, 583, 385, 190], "900 K": [815, 616, 418, 220]}, "second": {"300 K": [691, 494, 307, 154], "600 K": [791, 593, 395, 201], "900 K": [826, 628, 429, 231]}, "third": {"300 K": [750, 552, 357, 168], "600 K": [818, 619, 421, 224], "900 K": [848, 650, 452, 253]}}, "conductivity_over_relaxation_time_1e18_per_ohm_m_s": {"300 K": [0.01, 0.1, 0.97, 7.8], "600 K": [0.0062, 0.062, 0.62, 5.6], "900 K": [0.0045, 0.045, 0.45, 4.2]}, "conductivity_over_relaxation_time_by_axis_1e18_per_ohm_m_s": {"best conducting": {"300 K": [0.019, 0.19, 1.8, 14], "600 K": [0.011, 0.11, 1.1, 9.4], "900 K": [0.0074, 0.074, 0.74, 6.8]}, "second": {"300 K": [0.0074, 0.073, 0.69, 5.4], "600 K": [0.0044, 0.044, 0.43, 3.9], "900 K": [0.0032, 0.032, 0.32, 3.0]}, "third": {"300 K": [0.0044, 0.044, 0.44, 4.2], "600 K": [0.0035, 0.035, 0.35, 3.4], "900 K": [0.0029, 0.029, 0.29, 2.8]}}, "fermi_level_below_the_valence_band_top_eV": {"300 K": [-0.13, -0.07, -0.01, 0.06], "600 K": [-0.35, -0.23, -0.11, 0.01], "900 K": [-0.59, -0.41, -0.23, -0.05]}, "conductivity_mass_in_electron_masses": {"300 K": [2.8, 2.8, 2.9, 3.6], "600 K": [4.5, 4.5, 4.6, 5.1], "900 K": [6.2, 6.2, 6.3, 6.8]}, "seebeck_mass_in_electron_masses": {"300 K": [5.0, 5.0, 5.3, 6.2], "600 K": [5.0, 5.0, 5.0, 4.8], "900 K": [4.3, 4.3, 4.3, 4.1]}, "highest_power_factor_over_relaxation_time_1e10_W_per_m_K2_s": {"300 K": 18, "600 K": 22, "900 K": 22}, "doping_at_that_power_factor_per_cm3": {"300 K": 9e+20, "600 K": 1e+21, "900 K": 1e+21}, "seebeck_coefficient_at_that_power_factor_microvolt_per_K": {"300 K": 162, "600 K": 200, "900 K": 230}, "gap_of_these_bands_eV": 4.56}, "structure": {"cell": {"a": 5.9, "b": 5.964, "c": 6.047, "alpha": 99.46, "beta": 99.46, "gamma": 99.23}, "sites": [["Sc", "1a", 0, 0, 0], ["Sc", "1a", 0.0885, 0.5581, 0.2518], ["Sc", "1a", 0.5379, 0.2988, 0.193], ["Sc", "1a", 0.6964, 0.826, 0.4801], ["Ti", "1a", 0.237, 0.0824, 0.5354], ["Ti", "1a", 0.3799, 0.6953, 0.8724], ["Ti", "1a", 0.7577, 0.3969, 0.7302], ["O", "1a", 0.0671, 0.5955, 0.8984], ["O", "1a", 0.2057, 0.261, 0.2992], ["O", "1a", 0.3012, 0.7737, 0.5581], ["O", "1a", 0.3524, 0.9964, 0.9846], ["O", "1a", 0.4299, 0.3697, 0.7609], ["O", "1a", 0.4641, 0.6295, 0.1807], ["O", "1a", 0.5731, 0.126, 0.4758], ["O", "1a", 0.7016, 0.7491, 0.8108], ["O", "1a", 0.8083, 0.2817, 0.022], ["O", "1a", 0.8169, 0.5037, 0.4577], ["O", "1a", 0.9669, 0.8691, 0.286], ["O", "1a", 0.987, 0.1101, 0.6848]], "relaxed_in": "r²SCAN", "starting_structure": "a calculated one from the Alexandria database"}, "ground_state": {"method": "r²SCAN", "program": "dft", "energy_above_hull_meV_per_atom": 16, "magnetic_order": "none"}, "notes_on_the_results": {"notes": ["The bands are r²SCAN's, corrected by a fit to HSE06's own levels at 44 k-points. Near the edges the fit misses a point that is left out of it by about 4 meV, on average.", "The bands have a gap of 4.56 eV, against a gap of 3.31 eV in r²SCAN with spin–orbit coupling.", "Within 0.3 eV of their top, the valence bands have maxima at Γ (one valley), at a point near k = (0.07, 0.07, −0.07) (2 valleys, in one spin–orbit branch, 0.13 eV lower), at Γ (one valley, in one spin–orbit branch, 0.14 eV lower), at a point near k = (−0.32, 0.26, 0.37) (2 valleys, 0.22 eV lower) and further off at other points. Here k is in the reciprocal axes of the conventional cell. Valleys with a barrier of under 15 meV between them count as one. Where the coupling parts the spins, a valley that is named for a point may lie beside it.", "The highest power factor is sought among the dopings of 10¹⁷ to 10²¹ per cm³ that give the coefficient the carriers' own sign, and leave the Fermi level within 0.5 eV of the gap. At 600 and 900 K it is still rising at one of those limits."]}, "run_times": {"this_property": ["r²SCAN+SOC single point with band energies, 6 runs (19 atoms, 48 k-points): from 39 s (bands at 14 k-points) to 1.9 min (bands at 90 k-points) on 16 vCPUs (Intel Xeon), summing to 6.8 min.", "Gaussian-process model of a hybrid's correction to the bands, 3 runs: 2 to 3 s each on 4 vCPUs (AMD EPYC), summing to 7 s.", "HSE06+SOC single point with band energies, 3 runs (19 atoms, 3×3×3 k-mesh, light settings): from 4.0 min to 11 min (both of those: bands at 9 k-points) on 16 vCPUs (Intel Xeon), summing to 21 min.", "BoltzTraP2, band interpolation and Boltzmann transport (19 atoms, 36 bands, 267 irreducible k-points): 11 s on 4 vCPUs (AMD EPYC).", "BoltzTraP2, band interpolation and search for valleys (19 atoms, 36 bands, 267 irreducible k-points): 2 s on 4 vCPUs (AMD EPYC).", "Together these used 7.3 vCPU-hours."]}}